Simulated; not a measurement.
{"formula": "Sr3(BO3)2", "space_group": "R-3c", "property": "Seebeck coefficient against doping and temperature", "of": {"carriers": "holes"}, "method": {"name": "Boltzmann equation at a constant relaxation time, on HSE06's bands with spin–orbit coupling, as our own script fitted them to its levels and r²SCAN's", "program": "The DFT code and BoltzTraP2 26.3.1"}, "notes": ["BoltzTraP2 interpolated the bands from 83 k-points that symmetry leaves distinct, and misses further points near the edges by about 2 meV.", "Each mass is that of one parabolic band with as many holes and the same conductivity or Seebeck coefficient.", "The values without an axis are for grains of all orientations side by side.", "While one sign of carrier conducts, the coefficient depends on how the relaxation time changes with energy, and not on its length. The second set of values has scattering in proportion to the density of states, which in doped crystals missed measurements by more, nearly always falling short, and sometimes had the wrong sign.", "Doping only moves the Fermi level in the static crystal's bands, which is crude at 10²¹ per cm³. Phonon drag and polarons are left out, and whether the crystal can be so doped or so heated isn't calculated.", "The remaining notes are on the crystal's structure and ground state.", "The gap in r²SCAN is typically 20 to 30% too narrow, by our tests."], "caution": "Some of these results are doubtful; see the notes after them.", "structure": {"cell": {"a": 9.055, "c": 12.534}, "sites": [["Sr", "18e", 0.3547, 0, 0.25], ["B", "12c", 0, 0, 0.1156], ["O", "36f", 0.01, 0.1581, 0.3857]], "relaxed_in": "r²SCAN", "starting_structure": "a measured one from the Crystallography Open Database"}, "values": {"net_doping_per_cm3": [1e+18, 1e+19, 1e+20, 1e+21], "seebeck_coefficient_microvolt_per_K": {"300 K": [706, 508, 312, 130], "600 K": [774, 576, 378, 182], "900 K": [807, 609, 410, 212]}, "seebeck_coefficient_with_scattering_by_density_of_states_microvolt_per_K": {"300 K": [658, 460, 266, 96], "600 K": [735, 537, 339, 146], "900 K": [772, 574, 376, 178]}, "seebeck_coefficient_by_axis_microvolt_per_K": {"a": {"300 K": [706, 507, 311, 128], "600 K": [771, 573, 374, 178], "900 K": [801, 602, 404, 205]}, "c": {"300 K": [718, 520, 327, 160], "600 K": [817, 619, 421, 228], "900 K": [866, 667, 469, 273]}}, "conductivity_over_relaxation_time_1e18_per_ohm_m_s": {"300 K": [0.01, 0.1, 0.99, 9.2], "600 K": [0.0081, 0.081, 0.8, 7.4], "900 K": [0.0062, 0.062, 0.61, 5.7]}, "conductivity_over_relaxation_time_by_axis_1e18_per_ohm_m_s": {"a": {"300 K": [0.014, 0.14, 1.4, 13], "600 K": [0.011, 0.11, 1.1, 10], "900 K": [0.0084, 0.084, 0.83, 7.7]}, "c": {"300 K": [0.0018, 0.018, 0.18, 1.8], "600 K": [0.0018, 0.018, 0.18, 1.8], "900 K": [0.0018, 0.018, 0.18, 1.8]}}, "fermi_level_below_the_valence_band_top_eV": {"300 K": [-0.15, -0.09, -0.03, 0.05], "600 K": [-0.36, -0.24, -0.12, 0.02], "900 K": [-0.59, -0.41, -0.23, -0.04]}, "conductivity_mass_in_electron_masses": {"300 K": [2.8, 2.8, 2.9, 3.1], "600 K": [3.5, 3.5, 3.5, 3.8], "900 K": [4.6, 4.6, 4.6, 5.0]}, "seebeck_mass_in_electron_masses": {"300 K": [5.2, 5.2, 5.2, 5.0], "600 K": [4.4, 4.4, 4.4, 4.1], "900 K": [3.8, 3.8, 3.8, 3.5]}, "highest_power_factor_over_relaxation_time_1e10_W_per_m_K2_s": {"300 K": 16, "600 K": 25, "900 K": 26}, "doping_at_that_power_factor_per_cm3": {"300 K": 7e+20, "600 K": 1e+21, "900 K": 1e+21}, "seebeck_coefficient_at_that_power_factor_microvolt_per_K": {"300 K": 158, "600 K": 185, "900 K": 212}, "gap_of_these_bands_eV": 6.29}, "ground_state": {"method": "r²SCAN", "program": "dft", "energy_above_hull_meV_per_atom": 0, "magnetic_order": "none"}, "notes_on_the_results": {"notes": ["The bands are r²SCAN's, corrected by a fit to HSE06's own levels at 36 k-points. Near the edges the fit misses a point that is left out of it by about 4 meV, on average.", "The bands have a gap of 6.29 eV, against a gap of 5.19 eV in r²SCAN with spin–orbit coupling.", "Within 0.3 eV of their top, the valence bands have maxima at a point near k = (0, 0, 0.9) (2 valleys). Here k is in the reciprocal axes of the conventional cell. Valleys with a barrier of under 15 meV between them count as one.", "The highest power factor is sought among the dopings of 10¹⁷ to 10²¹ per cm³ that give the coefficient the carriers' own sign, and leave the Fermi level within 0.5 eV of the gap. At 900 K it is still rising at one of those limits."], "on_the_method": {"known_error": "In our only tests with gaps over 1 eV in r²SCAN, on three oxides and TiCoSb, whose gaps reach 2.2 eV, it fell short of all 14 measured coefficients, typically by a third."}}, "run_times": {"this_property": ["r²SCAN+SOC single point with band energies, 4 runs (22 atoms, 32 k-points): from 14 s (bands at 6 k-points) to 40 s (bands at 70 k-points) on 16 vCPUs (AMD EPYC), summing to 1.7 min.", "Gaussian-process model of a hybrid's correction to the bands, 3 runs: 1 to 2 s each on 4 vCPUs (AMD EPYC), summing to 5 s.", "HSE06+SOC single point with band energies, 4 runs (22 atoms, 3×3×3 k-mesh, light settings): from 1.7 min to 2.6 min (both of those: bands at 9 k-points) on 32 vCPUs (AMD EPYC), summing to 9.2 min.", "BoltzTraP2, band interpolation and Boltzmann transport (22 atoms, 18 bands, 83 irreducible k-points): 4 s on 4 vCPUs (AMD EPYC).", "BoltzTraP2, band interpolation and search for valleys (22 atoms, 18 bands, 83 irreducible k-points): 2 s on 4 vCPUs (AMD EPYC).", "Together these used 5.4 vCPU-hours."]}}